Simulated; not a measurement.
{"formula": "BaMgAs2", "space_group": "Fmm2", "property": "relaxed structure and formation energy", "method": {"name": "r²SCAN+rVV10", "program": "dft", "known_error": "On compounds with a large volume per atom in our tests, it missed measured formation enthalpies by 0.06 eV per atom and volumes by 1.7% on average. Its competing phases and elements may have used any of our builds. Put on one zero, their energies agreed within 0.13 meV per atom in nine of ten, but about one magnetic run in fifty ended in another state."}, "notes": ["A learned potential took the relaxation's first steps, and DFT finished it. No distortion of lower symmetry was looked for, except any that an order of spins or orbitals brings, so the crystal may be unstable against one.", "The hull is built from a list of measured and predicted phases of these elements, in the same method. Most of those were relaxed by a learned potential and then loosely by DFT, which in a few left the potential's cell as it was.", "A label such as As1 counts that element's sites, in the structure's order.", "The formation energy is relative to bcc Ba, hcp Mg and grey As.", "Our list of phases has no other structure of this formula, so none was compared."], "caution": "Some of these results are doubtful; see the notes after them.", "structure": {"cell": {"a": 6.14, "b": 23.545, "c": 5.978}, "sites": [["Ba", "8c", 0, 0.1093, 0], ["Mg", "8b", 0.25, 0.25, 0.2486], ["As", "8c", 0, 0.1831, 0.4985], ["As", "8d", 0.2015, 0, 0.2871]], "relaxed_in": "r²SCAN+rVV10", "before_relaxation": {"source": "a calculated one from the Alexandria database", "space_group": "Fmm2", "cell": {"a": 6.213, "b": 23.831, "c": 6.043}, "sites": [["Ba", "8c", 0, 0.1096, 0], ["Mg", "8b", 0.25, 0.25, 0.2478], ["As", "8c", 0, 0.1828, 0.498], ["As", "8d", 0.2016, 0, 0.285]]}}, "values": {"formation_energy_eV_per_atom": -1.05, "energy_above_hull_meV_per_atom": 43, "cohesive_energy_eV_per_atom": 3.59, "band_gap_eV": 0.0, "states_at_fermi_level_per_eV_per_atom": 0.03, "unenhanced_sommerfeld_coefficient_mJ_per_K2_per_mol_of_atoms": 0.08, "density_g_per_cm3": 4.79, "volume_Å3_per_atom": 27.0, "magnetic_order": "none", "dimensions_of_bonding": 3, "is_polar": true, "nearest_neighbours_Å": {"As–As": 2.47, "Mg–As": 2.66, "Ba–As": 3.33}, "neighbours": {"Ba": "8 As at 3.33 to 3.53 Å", "Mg": "4 As at 2.66 Å [MgAs₄ tetrahedron]", "As1": "4 Mg at 2.66 Å and 4 Ba (1 at 3.45, 1 at 3.46 and 2 at 3.53 Å)", "As2": "1 As at 2.47 Å and 4 Ba (2 at 3.33 and 2 at 3.41 Å)"}, "shortest_distances_of_other_pairs_Å": {"Mg–Mg": 2.99, "Ba–Mg": 3.94}, "lowest_mixture_of_other_formulas": [{"formula": "BaMg2As2", "space_group": "P-3m1", "share_of_atoms": 0.625, "formation_energy_eV_per_atom": -1.154, "structure_is_from": "the Materials Project"}, {"formula": "BaAs2", "space_group": "Pc", "share_of_atoms": 0.375, "formation_energy_eV_per_atom": -0.992, "structure_is_from": "the Materials Project"}], "energy_above_that_mixture_meV_per_atom": 43}, "notes_on_the_results": {"notes": ["The states at the Fermi level are averaged over about 0.1 eV. Its bands overlap so little that this average may be what gives it most of them, so they and the Sommerfeld coefficient are only rough.", "Through its 8 As, Ba shares faces with 5 Ba, edges with 4 Mg, and corners with 8 Ba and 8 Mg. Through its 4 As, Mg shares edges with 4 Ba and 4 Mg, and corners with 8 Ba and 4 Mg (Mg–As–Mg 107°).", "The relaxed crystal is itself among the listed phases, one from Alexandria.", "No moments survive from a start with parallel spins.", "Any gap is under 0.05 eV, as the valence and conduction bands touch or nearly do. They are at most 0.01 eV apart.", "Its bands, in r²SCAN+rVV10, touch or overlap only slightly, and that functional can close a real gap."]}, "run_times": {"relaxation_and_ground_state": ["The learned potential PET-MAD, first guess at the structure, which DFT may not use (8 atoms): 12 s on 4 vCPUs (AMD EPYC).", "r²SCAN+rVV10 single point, 3 runs (8 atoms): from 11 s (144 k-points, light settings) to 24 s (144 k-points, spin-polarised, light settings) on 4 vCPUs (AMD EPYC), summing to 52 s.", "r²SCAN+rVV10 single point (8 atoms, 448 k-points): 12 s on 16 vCPUs (AMD EPYC).", "r²SCAN+rVV10 relaxation (8 atoms, 200 k-points, 6 steps): 16 s on 16 vCPUs (AMD EPYC).", "r²SCAN+rVV10 single point with band energies, 2 runs (8 atoms, 135 k-points): 15 s (bands at 137 k-points) and 38 s (bands at 566 k-points) on 16 vCPUs (AMD EPYC).", "r²SCAN+rVV10 single point with band energies, 2 runs (8 atoms, 135 k-points): 15 s (bands at 20 k-points) and 18 s (bands at 24 k-points) on 4 vCPUs (AMD EPYC).", "Together these used 28 vCPU-minutes."]}}